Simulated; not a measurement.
{"formula": "PrRu2P2", "space_group": "I4/mmm", "property": "Bader charges", "method": {"name": "r²SCAN, with Bader's analysis of the density", "program": "our DFT code", "known_error": "In our tests on ten compounds of lanthanides with 4f in the core, our DFT code's charge on the lanthanide was 0.03 to 0.08 e higher than VASP's, and no other element's differed by more."}, "notes": ["A Bader charge is not an oxidation state: in a salt it's usually smaller, and in an alloy it also counts how the atoms share the space.", "Our own script averages the atoms' charges, and gives any maximum of the density on a bond between two like atoms of a non-metal or metalloid to those atoms.", "Electrons between the atoms, as in an electride, count as an atom's unless the density has a maximum there.", "The remaining notes are on the crystal's structure and ground state.", "Pr is calculated as trivalent, with its 4f electrons held in the core, so their moment and levels are left out. Its PAW file is pslibrary's, regenerated with an added f projector that was set by agreement with VASP."], "structure": {"cell": {"a": 4.025, "c": 10.658}, "sites": [["Pr", "2a", 0, 0, 0], ["Ru", "4d", 0, 0.5, 0.25], ["P", "4e", 0, 0, 0.3582]], "relaxed_in": "r²SCAN", "starting_structure": "a calculated one from the Materials Project"}, "values": {"mean_charges_e": {"Pr": 1.62, "Ru": -0.23, "P": -0.58}, "mean_basin_volumes_Å3": {"Pr": 19.9, "Ru": 16.2, "P": 17.1}}, "ground_state": {"method": "r²SCAN", "program": "our DFT code", "energy_above_hull_meV_per_atom": 0, "magnetic_order_without_4f_moments": "none"}, "run_times": {"this_property": ["Our DFT code, r²SCAN single point with Bader charges (5 atoms, 972 k-points): 14 s on 4 vCPUs (AMD EPYC)."]}}